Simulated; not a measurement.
{"formula": "CoSn4", "space_group": "Ccce", "property": "dilute substitutional solute", "of": {"solute": "Au"}, "method": {"name": "r²SCAN supercell, relaxed in a fixed cell and corrected for its strain", "program": "dft", "known_error": "In pure non-magnetic metals, plain r²SCAN missed 22 measured heats of solution by 0.13 eV on average and up to 0.5, 32 changes of volume by 0.6 Å³ and up to 3.8, with transition metals' the worst, and 18 bindings with a vacancy by 0.07 eV and up to 0.2, and all three heats at saturation were 0.3 to 0.7 eV too high; no compound was checked; no magnet was checked in this functional."}, "notes": ["One atom of Au took the place of one of Sn or Co in an antiferromagnetic supercell of 60 atoms that repeats every 11.7 Å, and the atoms were relaxed in the fixed cell. Each of two unlike sites was calculated.", "The values leave out spin–orbit coupling.", "The remaining notes are on the crystal's structure and ground state.", "r²SCAN puts the magnetic metals Cr, Fe and Co too low in energy beside many of their compounds, so one that has been made can seem unstable, most of all where that element is among its competing phases. r²SCAN puts grey tin, the reference for Sn, about 0.1 eV per atom too far below white tin, the metal (against the real difference in Mehl et al., arXiv:2010.07168). So a metal's formation energy can be about 0.1 eV too high for each Sn atom, as our fit to measured intermetallics also finds, with a wide scatter. That changes its energy above the hull only where elemental Sn is a competing phase."], "caution": "The crystal's structure or ground state is in some doubt; see the notes after the results.", "structure": {"origin_choice": 2, "cell": {"a": 6.184, "b": 11.729, "c": 6.169}, "sites": [["Co", "4a", 0, 0.25, 0.25], ["Sn", "16i", 0.198, 0.1241, 0.5533]], "relaxed_in": "r²SCAN", "starting_structure": "a calculated one, made by putting other elements into a structure from the Materials Project or the Crystallography Open Database and relaxing it with the learned potential PET-OMat"}, "values": {"heat_of_solution_from_its_element_eV": null, "heat_of_solution_at_saturation_eV": null, "change_of_volume_Å3_per_solute_atom": null}, "ground_state": {"method": "r²SCAN", "program": "dft", "energy_above_hull_meV_per_atom": 87, "magnetic_order": "antiferromagnetic", "kind_of_order_is_decided_in_this_method": false}, "notes_on_the_results": {"notes": ["With the Au on Sn, a check fails. The crystal itself has a lower form, into which the defect lets it relax. With the atom put back, the supercell of 60 atoms relaxes to 6 meV per atom under the crystal, or 0.35 eV in all. There Sn has moved furthest, by 0.36 Å, and to within 0.1 Å the space group is Aea2. In a metal, so small a gain may come from the sampling of k-points. So the numbers below are only as calculated, and none counts as a value.", "Its heat of solution on Sn is −0.17 eV, counted from fcc Au (space group Fm-3m), so dissolving it gives off heat. By these energies the host lies above a mixture of other phases, and so can't grow in equilibrium. The conditions that those would set stand in for its growth, with a chemical potential, counted from the element at 0 K, of 0.00 eV for Sn. The heat would be −0.08 eV on Co. At saturation the heat on Sn is 0.12 eV, with chemical potentials, counted from the elements at 0 K, of −0.29 eV for Au and 0.00 eV for Sn, in equilibrium with elemental Sn and solid Au₂Sn₃ from our own calculations. That heat depends on how stable solid Au₂Sn₃ really is, for which only a predicted structure was used. The higher the heat at saturation, the less dissolves. The host lies 87 meV per atom above its competing phases of other formulas, and is taken as level with them for the chemical potentials, which is a convention: setting them by the host and some of those phases could move a heat by many times that much.", "With the Au on Sn, relaxing moves the nearest atoms: 2 Co by 0.17 Å outwards; 6 Sn by between 0.56 Å inwards and 0.06 Å outwards. The Au ends 0.44 Å off the site, and as nearest neighbours has 2 Co at 2.80 to 2.85 Å and 6 Sn at 2.81 to 2.92 Å. By the cell's stress and the host's bulk modulus, each atom of Au would shrink the crystal by 9.7 Å³, or 43% of a mean atom's volume. The solute is set against the supercell relaxed without it, which lies 0.35 eV under the undistorted crystal. The Au has next to no moment.", "On Co the Au would change the volume by +11.0 Å³, and has 8 Sn at 2.84 Å.", "No site between the atoms was calculated. Each cell was relaxed again after the Au had been pushed 0.3 Å off its place, so that no symmetry could hold it. That gained no more than 0.02 eV. A lower form may still have been missed. Zero-point motion and the entropy of vibrations are left out.", "The remaining notes are on the crystal's structure and ground state.", "The magnetic order is undecided, since the lowest states are too close to rank with confidence. Only some starts reach its moments, and DFT often gives such a metal moments that the real one lacks, so this one's may not be real."]}, "run_times": {"this_property": ["Choice of a supercell: 2 s on 16 vCPUs (AMD EPYC).", "r²SCAN single point (10 atoms, 750 k-points, spin-polarised): 4.8 min on 4 vCPUs (Intel Xeon Platinum 8488C).", "r²SCAN single point, 7 runs (spin-polarised): from 34 s (10 atoms, 750 k-points) to 14 min (60 atoms, 5×5×5 k-mesh) on 16 vCPUs, summing to 35 min.", "r²SCAN relaxation in a fixed cell, 7 runs (60 atoms, 16 k-points, spin-polarised): from 73 s (4 steps) to 6.6 min (6 steps) on 16 vCPUs, summing to 28 min.", "Together these used 17 vCPU-hours.", "Its runs, timed or not, include those on the perfect crystal, but not any shared ones behind its elements' energies and its competing phases."]}}